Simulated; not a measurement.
{"subject": "Diffusion of one Pt adatom on one layer of pseudomorphic Ag on Pt(111)", "series": ["Adatoms on one layer of pseudomorphic Ag on Pt(111), in which the adatom changes", "Pt adatoms on Pt(111), with a pseudomorphic cap beneath them, in which the cap changes"], "substrate": "The cell has Ag₁₆Pt₄₈ and one adatom, in 11.08 × 11.08 Å at 60°, and is 22.3 Å high. It was cut from the fcc crystal (a = 3.918 Å in PBEsol), with close-packed rows along x, and its lowest 32 atoms are held. The added element's arrangement is a chosen model, begun on the sites that continue the metal's own stacking, and wasn't compared with others, such as mixed, clustered or misfitted ones. The clean slab was relaxed in each semilocal method, also from one random shake, which found nothing lower by over 0.02 eV. No other reconstruction was tried, whatever the real face does.", "method": {"PBEsol": "Plane-wave PAW in the DFT code, with a cutoff of 420 eV (the middle of a smooth one), 3 × 3 k-points centred on Γ, Gaussian smearing of 0.15 eV extrapolated to zero, and a dipole correction. Sites and saddles were run without spin, unless a test of each found a lower magnetic state. Each site and saddle is converged to 0.03 eV/Å on DFT's own forces, and each saddle's DFT curvature along its path is negative or nearly zero, unless a doubt says otherwise. Forces had an SCF tolerance of 1e-6 eV an atom, which is looser than the default. Each energy had the default, and the program's search for lower electronic states. In a magnetic slab that search keeps the order of the slab's moments.", "r²SCAN+rVV10": "Converged in the same way at its own lattice constant (+0.2%), with a cutoff of 570 eV. Its points began at PBEsol's, and it had no search of its own for other sites or paths.", "RPBE": "Converged in the same way at its own lattice constant (+1.9%), with a cutoff of 420 eV. Its points began at PBEsol's, and it had no search of its own for other sites or paths.", "search": "The learned potential PET-MAD-S v1.6.0, corrected to this case's 9 PBEsol points, proposed the structures. From 6 unlike places it found 2 sites and traced 2 paths between sites, and 4 exchanges with one surface atom, of which DFT followed the lowest if it came within about 0.6 eV of the hops. Every energy here is DFT's, but which sites a saddle joins, and the stability of each point in other directions, rest on that corrected potential. An exchange that DFT didn't follow can still end far below the adatom's lowest site.", "left_out": "The energies have no zero-point or thermal part, and no spin–orbit coupling. The cell is neutral, and the surface has no defects but those named."}, "known_errors": ["No measurement on a strained, capped, alloyed or partly covered metal was compared. Against 87 measured barriers on flat faces, mostly of metals, r²SCAN+rVV10's median error is 26% (0.08 eV), more often too high than too low, which misses our mark of 20%. Between cases that share an adatom or a substrate and differ by over 0.1 eV, it has the right order in 169 of 186 pairs, with a mean error of 47% of the mean difference. The measurements have errors too, and those of different laboratories sometimes differ severalfold. On the 67 that all three have, the median errors are 25% in r²SCAN+rVV10, 26% in PBEsol and 19% in RPBE.", "Against 26 measured adsorption energies of metal atoms, nearly all on metals, r²SCAN+rVV10's median error is 26% (0.53 eV; always guessing the measured median gives 15%), and it binds too strongly in 21. That misses our mark of 10%.", "A harder search from other starts, begun on another potential, was made for 24 random cases of this sort. It changed none of 31 barriers by over 0.03 eV, and 2 more had a value in only one of the searches. Rearranged structures are only met by chance, and it met one over 0.1 eV below the usual search's lowest in 1 of those cases. In one its lowest site was 1.6 eV (20%) higher.", "In 15 random cases on flat metals, two more layers with a finer k-mesh and more vacuum changed barriers by a mean of 0.01 eV (2% of their mean size) and at most 0.03 eV, and adsorption energies by a mean of 0.04 eV (1% or less of their mean size) and at most 0.14 eV. In 1 case the larger cell gave no barrier. In one more the two cells' lowest sites were unlike structures, 2.8 eV apart.", "In 11 random cases on flat metals, a wider cell changed barriers by a mean of 0.01 eV (3% of their mean size) and at most 0.07 eV, and adsorption energies by a mean of 0.04 eV (1% of their mean size) and at most 0.11 eV. In one more the two cells' lowest sites were unlike structures, 1.1 eV apart."], "meanings": "An adsorption energy is from the clean slab and the free atom, and is negative where the atom binds. A barrier for hopping is the highest saddle on the lowest route that was found from the adatom's lowest site to a copy of it, less that site's energy. A structure counts as rearranged, and not as a site, if an atom of the slab has left its place, or if the adatom lies over 2 Å below where it would touch the slab from above (by covalent radii).", "doubts": ["Some of these results are doubtful; see the notes after them."], "energies_eV": {"barrier for hopping, in the easiest direction": {"PBEsol": 0.092, "r²SCAN+rVV10": 0.084, "RPBE": 0.06}, "adsorption energy": {"PBEsol": -4.25, "r²SCAN+rVV10": -4.025, "RPBE": -3.148}}, "agreement_between_methods": ["The barrier for hopping spans 0.032 eV among these 3 methods, or 41% of their mean size.", "The adsorption energy spans 1.102 eV among these 3 methods, or 29% of their mean size.", "They agree on the sign of each energy that more than one of them gives."], "rates_per_second": {"about": "At 25, 100, 250 and 400 °C, for crossing one copy of that saddle from the site that its barrier counts from, by transition-state theory with no tunnelling or recrossing. Every method takes PBEsol's prefactors, which treat the adatom alone, on a held slab, as a quantum harmonic oscillator. The prefactors haven't been checked against measurements, and an error of 0.1 eV in a barrier changes a rate 49-fold at 25 °C and 5.6-fold at 400 °C.", "hopping, in the easiest direction": {"prefactor": "1.7e12, 1.7e12, 1.7e12, 1.7e12 (from vibrations of 2.0, 2.0 and 4.0 THz at the site, and 2.4 and 4.0 THz across the saddle)", "note": "The barrier is under 3 kT from 25 °C in RPBE, and from 100 °C in PBEsol and r²SCAN+rVV10. The motion is then no longer by separate hops, and the rate is only a scale.", "PBEsol": "4.7e10, 9.7e10, 2.2e11, 3.5e11", "r²SCAN+rVV10": "6.4e10, 1.2e11, 2.6e11, 4.0e11", "RPBE": "1.6e11, 2.6e11, 4.5e11, 6.0e11", "fastest_over_slowest": "3.5, 2.7, 2, 1.7"}}, "routes_in_PBEsol": {"barrier for hopping, in the easiest direction": "Routes of this height span the whole plane. On the corrected potential one of them has 2 moves, of 1.6 and 1.6 Å, and advances by (2.8, 0.0) Å."}, "sites_and_saddles_in_PBEsol": {"lowest site": {"place": "an fcc hollow (above no atom of the second layer)", "nearest_neighbours_A": "3 Ag at 2.60", "height_over_the_clean_slab's_outermost_atom_A": 1.97, "most_displaced_atom_of_the_slab": "Ag, by 0.06 Å", "adatom's_Bader_charge_e": -0.32, "adatom's_Hirshfeld_moment_muB": 0.0, "change_in_the_work_function_eV": 0.03, "atoms_around_the_adatom_A": "Pt 0.00 0.00 0.00; Ag 0.00 1.65 -2.00; Ag -1.43 -0.83 -2.00; Ag 1.43 -0.83 -2.00; Ag 2.76 1.59 -1.94; Ag -2.76 1.59 -1.94; Ag 0.00 -3.19 -1.94"}, "saddle of the hop": {"energy_over_the_lowest_site_eV": 0.092, "place": "0.3 Å from a bridge", "nearest_neighbours_A": "2 Ag at 2.56, 1 Ag at 2.75", "height_over_the_clean_slab's_outermost_atom_A": 1.98, "most_displaced_atom_of_the_slab": "Ag, by 0.15 Å", "adatom's_Bader_charge_e": -0.32, "adatom's_Hirshfeld_moment_muB": 0.0, "change_in_the_work_function_eV": 0.05, "adatom's_rough_share_of_the_motion_along_the_path": 0.8, "atoms_around_the_adatom_A": "Pt 0.00 0.00 0.00; Ag -0.47 -1.43 -2.07; Ag 1.01 1.12 -2.07; Ag -1.77 1.02 -1.84; Ag 2.28 -1.32 -1.85; Ag -0.42 3.46 -1.96; Ag -3.21 -1.36 -1.96"}, "other site 1": {"energy_over_the_lowest_site_eV": 0.067, "place": "an hcp hollow (above an atom of the second layer)", "nearest_neighbours_A": "3 Ag at 2.60", "height_over_the_clean_slab's_outermost_atom_A": 2.01, "most_displaced_atom_of_the_slab": "Ag, by 0.04 Å", "adatom's_Bader_charge_e": -0.32, "adatom's_Hirshfeld_moment_muB": 0.0, "change_in_the_work_function_eV": 0.05, "atoms_around_the_adatom_A": "Pt 0.00 0.00 0.00; Ag -1.42 0.82 -2.02; Ag 0.00 -1.64 -2.02; Ag 1.42 0.82 -2.02; Ag 2.76 -1.60 -1.97; Ag -2.77 -1.60 -1.97; Ag 0.00 3.19 -1.97"}}, "clean_surface": {"work_function_eV": {"PBEsol": 4.84, "r²SCAN+rVV10": 4.78, "RPBE": 4.47}, "top_layer's_d_band_centre_from_the_Fermi_level_eV": {"PBEsol": {"Ag": -3.89}}, "largest_Hirshfeld_moment_of_an_atom_muB": {"PBEsol": 0.0, "r²SCAN+rVV10": 0.28, "RPBE": 0.0}}, "free_atom": {"moment_muB": {"PBEsol": 2.0, "r²SCAN+rVV10": 2.0, "RPBE": 2.0}, "has_fractional_occupations_in": ["PBEsol"]}, "notes_on_the_results": {"doubts": ["The clean slab is magnetic in r²SCAN+rVV10 (up to 0.28 μB on an atom), but not in PBEsol and RPBE. That magnetism may be an error of the functional, which its values then carry."]}, "run_times": ["r²SCAN+rVV10 relaxation of a bulk metal in the DFT code (1 atoms): 10 s on 8 vCPUs (AMD EPYC).", "r²SCAN+rVV10 relaxation of a clean slab (64 atoms): 1,528 s on 16 vCPUs (AMD EPYC).", "PBEsol relaxation of a bulk metal in the DFT code (1 atoms): 7 s on 8 vCPUs (AMD EPYC).", "PBEsol relaxation of a clean slab, 2 runs (64 atoms): 36 to 201 s each on 16 vCPUs (AMD EPYC).", "search for sites and paths on the learned potential PET-MAD-S v1.6.0 (65 atoms): 134 s on 8 vCPUs (Intel Xeon).", "PBEsol single points that steer the search in the DFT code, 3 runs (65 atoms): 73 to 186 s each on 16 vCPUs (AMD EPYC, AMD EPYC 9755, Intel Xeon).", "search for sites and paths on the learned potential PET-MAD-S v1.6.0, corrected to the DFT points so far, 3 runs (65 atoms): 72 to 414 s each on 8 vCPUs (AMD EPYC, Intel Xeon).", "PBEsol points that settle a minimum, and its search for lower states, in the DFT code, 2 runs (65 atoms): 226 to 400 s each on 16 vCPUs (AMD EPYC 9755, Intel Xeon).", "PBEsol points that settle a saddle, and its search for lower states, in the DFT code (65 atoms): 290 s on 16 vCPUs (Intel Xeon).", "PBEsol single point of a clean slab, with the search for lower states, in the DFT code (64 atoms): 176 s on 16 vCPUs (AMD EPYC).", "PBEsol states of a free atom in the DFT code (1 atoms): 16 s on 8 vCPUs (AMD EPYC).", "PBEsol single points for the adatom's vibrations in the DFT code, 2 runs (65 atoms): 173 to 192 s each on 16 vCPUs (Intel Xeon, Intel Xeon 6975P-C).", "r²SCAN+rVV10 single point of a clean slab, with the search for lower states, in the DFT code (64 atoms): 510 s on 16 vCPUs (AMD EPYC).", "r²SCAN+rVV10 states of a free atom in the DFT code (1 atoms): 323 s on 8 vCPUs (AMD EPYC).", "r²SCAN+rVV10 points that settle a minimum, and its search for lower states, in the DFT code, 2 runs (65 atoms): 1,127 to 1,826 s each on 16 vCPUs (AMD EPYC 9755, Intel Xeon 6975P-C).", "r²SCAN+rVV10 points that settle a saddle, and its search for lower states, in the DFT code (65 atoms): 2,920 s on 16 vCPUs (Intel Xeon).", "RPBE relaxation of a bulk metal in the DFT code (1 atoms): 8 s on 8 vCPUs (AMD EPYC).", "RPBE relaxation of a clean slab, 2 runs (64 atoms): 39 to 215 s each on 16 vCPUs (AMD EPYC).", "RPBE single point of a clean slab, with the search for lower states, in the DFT code (64 atoms): 204 s on 16 vCPUs (AMD EPYC).", "RPBE states of a free atom in the DFT code (1 atoms): 24 s on 8 vCPUs (AMD EPYC).", "RPBE points that settle a minimum, and its search for lower states, in the DFT code, 2 runs (65 atoms): 343 to 673 s each on 16 vCPUs (Intel Xeon, Intel Xeon 6975P-C).", "RPBE points that settle a saddle, and its search for lower states, in the DFT code (65 atoms): 422 s on 16 vCPUs (Intel Xeon)."]}